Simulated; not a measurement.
{"formula": "Ba3In9Bi2", "space_group": "Immm", "property": "relaxed structure and formation energy", "method": {"name": "r²SCAN", "program": "dft", "known_error": "On alloys and other crystals with few anions or none in our tests, it missed measured formation enthalpies by 0.05 eV per atom and volumes by 1.5% on average. Its competing phases and elements may have used any of our builds. Put on one zero, their energies agreed within 0.13 meV per atom in nine of ten, but about one magnetic run in fifty ended in another state."}, "notes": ["A learned potential took the relaxation's first steps, and DFT finished it. No distortion of lower symmetry was looked for, except any that an order of spins or orbitals brings, so the crystal may be unstable against one.", "The values with spin–orbit coupling rest on a further run, with no atom moved. All the others leave it out.", "The hull is built from a list of measured and predicted phases of these elements, in the same method. Most of those were relaxed by a learned potential and then loosely by DFT, which in a few left the potential's cell as it was.", "Without spin–orbit coupling, which lowers free atoms of Tl, Pb, Bi and Po, the cohesive energy is too high.", "The states at the Fermi level are averaged over about 0.1 eV.", "A label such as Ba1 counts that element's sites, in the structure's order.", "The formation energy is relative to bcc Ba, tetragonal In and rhombohedral Bi.", "Our list of phases has no other structure of this formula, so none was compared."], "structure": {"cell": {"a": 4.964, "b": 11.355, "c": 15.686}, "sites": [["Ba", "2a", 0, 0, 0], ["Ba", "4i", 0, 0, 0.3208], ["In", "2d", 0.5, 0, 0.5], ["In", "8l", 0, 0.2693, 0.1491], ["In", "8l", 0, 0.3726, 0.3265], ["Bi", "4h", 0, 0.2326, 0.5]], "relaxed_in": "r²SCAN", "before_relaxation": {"source": "a calculated one from the Alexandria database", "space_group": "Immm", "cell": {"a": 5.045, "b": 11.343, "c": 15.809}, "sites": [["Ba", "2a", 0, 0, 0], ["Ba", "4i", 0, 0, 0.318], ["In", "2d", 0.5, 0, 0.5], ["In", "8l", 0, 0.272, 0.1454], ["In", "8l", 0, 0.3705, 0.3262], ["Bi", "4h", 0, 0.2279, 0.5]]}}, "values": {"formation_energy_eV_per_atom": -0.484, "energy_above_hull_meV_per_atom": 71, "cohesive_energy_eV_per_atom": 2.79, "band_gap_eV": 0.0, "states_at_fermi_level_per_eV_per_atom": 0.44, "unenhanced_sommerfeld_coefficient_mJ_per_K2_per_mol_of_atoms": 1.03, "density_g_per_cm3": 7.0, "volume_Å3_per_atom": 31.58, "magnetic_order": "none", "formation_energy_with_spin_orbit_eV_per_atom": -0.484, "band_gap_with_spin_orbit_eV": 0.0, "states_at_fermi_level_with_spin_orbit_per_eV_per_atom": 0.42, "dimensions_of_bonding": 3, "is_polar": false, "nearest_neighbours_Å": {"In–In": 2.89, "In–Bi": 3.15, "Ba–In": 3.64}, "neighbours": {"Ba1": "12 In (4 at 3.85 and 8 at 3.96 Å) and 4 Bi at 3.92 Å", "Ba2": "12 In at 3.64 to 4.07 Å and 2 Bi at 3.86 Å", "In1": "4 In at 3.51 Å, 4 Bi at 3.62 Å and 4 Ba at 3.75 Å [cuboctahedron]", "In2": "4 In (2 at 2.98, 1 at 3.02 and 1 at 3.51 Å), 2 Bi at 3.41 Å and 4 Ba (2 at 3.64, 1 at 3.85 and 1 at 4.07 Å) [2 more In at 4.05 Å]", "In3": "4 In (1 at 2.89, 2 at 2.98 and 1 at 3.02 Å), 1 Bi at 3.15 Å and 4 Ba (2 at 3.69 and 2 at 3.96 Å)", "Bi": "8 In (2 at 3.15, 4 at 3.41 and 2 at 3.62 Å) and 4 Ba (2 at 3.86 and 2 at 3.92 Å)"}, "lowest_mixture_of_other_formulas": [{"formula": "BaIn4", "space_group": "I4/mmm", "share_of_atoms": 0.655, "formation_energy_eV_per_atom": -0.513, "structure_is_from": "the Materials Project"}, {"formula": "BaIn2Bi2", "space_group": "R-3m", "share_of_atoms": 0.268, "formation_energy_eV_per_atom": -0.548, "structure_is_from": "Alexandria"}, {"formula": "Ba5In2Bi6", "space_group": "Pbam", "share_of_atoms": 0.077, "formation_energy_eV_per_atom": -0.931, "structure_is_by_analogy": true}], "energy_above_that_mixture_meV_per_atom": 71}, "notes_on_the_results": {"notes": ["No moments survive from a start with parallel spins."]}, "run_times": {"relaxation_and_ground_state": ["The learned potential PET-MAD, first guess at the structure, which DFT may not use (14 atoms): 16 s on 4 vCPUs (AMD EPYC).", "r²SCAN single point, 2 runs (14 atoms): 15 s (81 k-points, light settings) and 23 s (24 k-points, spin-polarised) on 4 vCPUs (AMD EPYC).", "r²SCAN single point, 2 runs (14 atoms): 11 s (81 k-points, spin-polarised, light settings) and 13 s (288 k-points) on 16 vCPUs (AMD EPYC).", "r²SCAN relaxation, 2 runs (14 atoms): 18 s (96 k-points, 6 steps) and 23 s (288 k-points, 4 steps) on 16 vCPUs (AMD EPYC).", "r²SCAN single point with band energies (14 atoms, 135 k-points, bands at 116 k-points): 24 s on 16 vCPUs (AMD EPYC).", "r²SCAN single point with density of states (14 atoms, 60 k-points, 480-point k-mesh for the density of states): 17 s on 16 vCPUs (AMD EPYC).", "r²SCAN+SOC single point with density of states (14 atoms, 60 k-points, 480-point k-mesh for the density of states): 57 s on 16 vCPUs (AMD EPYC).", "Together these used 47 vCPU-minutes."]}}